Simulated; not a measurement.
{"formula": "ScAu", "space_group": "Pm-3m", "property": "relaxed structure and ground state", "method": {"name": "r²SCAN", "program": "dft", "spin_orbit_shift_from": {"band gap": "r²SCAN+SOC", "formation energy": "r²SCAN+SOC"}, "in_general": "The crystal is relaxed with density functional theory in a plane-wave PAW code, using r²SCAN, a meta-GGA functional, with spin. DFT starts from a learned potential's guess (PET-MAD or PET-OMat) where that lies near the starting structure, and from the starting structure too where the guess goes far. A few collinear magnetic orders are tried wherever a moment survives, and the relaxation keeps the starting symmetry unless such an order lowers it. All this is at 0 K, for perfectly ordered crystals, without zero-point energy, spin–orbit coupling, a Hubbard U or long-range dispersion forces."}, "structure": {"cell": {"a": 3.384}, "sites": [["Sc", "1a", 0, 0, 0], ["Au", "1b", 0.5, 0.5, 0.5]], "relaxed_in": "r²SCAN", "starting_structure": "a measured one from the Crystallography Open Database", "before_relaxation": {"space_group": "Pm-3m", "cell": {"a": 3.37}, "sites": [["Sc", "1a", 0, 0, 0], ["Au", "1b", 0.5, 0.5, 0.5]]}}, "values": {"volume_Å3_per_atom": 19.38, "density_g_per_cm3": 10.37, "formation_energy_eV_per_atom": -0.856, "cohesive_energy_eV_per_atom": 4.58, "band_gap_eV": 0.0, "formation_energy_with_spin_orbit_eV_per_atom": -0.888, "band_gap_with_spin_orbit_eV": 0.0, "magnetic_order": "none"}, "measured": ["Measured at an unlisted temperature: a = 3.370 Å (Transactions of the Metallurgical Society of AIME 224, 1082, 1962; COD 1510291). The relaxed volume is 1.2% larger."], "notes_on_the_results": {"notes": ["Relaxed ScAu: space group Pm-3m, 2 atoms in the primitive cell, 19.38 Å³ per atom, 10.37 g/cm³", "Neighbours: Sc has 8 Au at 2.93 Å and 6 Sc at 3.38 Å. Au has 8 Sc at 2.93 Å and 6 Au at 3.38 Å.", "Formation energy: −0.856 eV per atom, from hcp Sc (space group P6_3/mmc, ferromagnetic in r²SCAN, unlike the real metal; the moments lower it by about 40 meV per atom) and fcc Au (space group Fm-3m).", "Magnetism: no moments. No lower state came from starting with parallel or opposed spins.", "Band gap (r²SCAN): none, so it is a metal. The density of states at the Fermi level, averaged over about 0.1 eV, is 0.59 per eV per atom.", "In r²SCAN it is a metal with spin–orbit coupling and without it. The coupling raises the density of states at the Fermi level by 0.04 per eV per atom, to 0.63.", "In r²SCAN the coupling lowers the formation energy by 0.032 eV per atom, to −0.888."]}, "run_times": {"this_calculation": ["r²SCAN single point, 10 runs: from 1 s (2 atoms, 1,372 k-points, light settings) to 22 s (4 atoms, 1,024 k-points, spin-polarised, light settings) on 4 vCPUs, summing to 56 s.", "r²SCAN relaxation, 2 runs (2 atoms, 4 steps): 6 s (2,916 k-points) and 9 s (5,488 k-points) on 4 vCPUs (AMD EPYC).", "r²SCAN single point with band energies (2 atoms, 1,024 k-points, bands at 190 k-points): 2 s on 4 vCPUs (AMD EPYC).", "r²SCAN single point with density of states (2 atoms, 3,456 k-points): 3 s on 4 vCPUs (Intel Xeon 6975P-C).", "r²SCAN+SOC single point with density of states (2 atoms, 3,456 k-points): 26 s on 4 vCPUs (Intel Xeon 6975P-C).", "Together these used 6.8 vCPU-minutes."]}}